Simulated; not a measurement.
{"formula": "Ge", "space_group": "Fd-3m", "property": "point defect", "of": {"defect": "Cd on Ge's site"}, "method": {"name": "r²SCAN supercell at one k-point, searched from several starting structures in PBEsol, corrected for its size, and set against HSE06's band edges, with the energies of the states that are stable or nearly so from a larger supercell of 128 atoms", "program": "VASP 6.6.1, with our DFT code for the band edges and the permittivity, and pydefect 0.10.1 for the correction", "known_error": "This sort of defect wasn't checked systematically, but donors' levels deeper than 0.1 eV were 0.4 eV from measured ones on average, and anion vacancies' 0.6 eV; formation energies were 0.5 eV off for Schottky and Frenkel pairs, nearly all in halides, and a like calculation of neutral oxygen vacancies was 0.8 eV off; those tests had no larger supercell. This method failed a later check on impurities in Ge, which was that check's only host with a gap under 1 eV. It missed 7 of 21 measured levels, and we allowed at most a fifth. With each missed one put at a band edge, it was off by 24% of the gap on average, and a guess of mid-gap by 23%. That leaves out 9 more, which it hadn't settled or hadn't been run for."}, "notes": ["Charges from 0 to −2 were calculated, in a supercell of 54 atoms whose images lie 12.0 Å apart. There, at one mean-value k-point, away from Γ, VASP relaxed nine defect structures with PBEsol, and then, with r²SCAN, the best at each charge that the defect held. A relaxation stops, often at its first step in the second functional, once it is predicted to gain under 4 meV more in the first or 8 meV in the second, and that gain is counted. One that runs out of steps may have up to 50 meV left. The size correction (after Kumagai and Oba) uses a static permittivity of 17.5. Across a direct gap of only 0.37 eV that permittivity may be too large, and so the correction too small."], "caution": "Some of these results are doubtful; see the notes after them.", "structure": {"origin_choice": 2, "cell": {"a": 5.673}, "sites": [["Ge", "8a", 0.125, 0.125, 0.125]], "relaxed_in": "r²SCAN", "starting_structure": "a measured one from the Crystallography Open Database"}, "values": {"host_band_gap_eV": 0.77, "stable_charges": [0, -1, -2], "further_charges_may_be_stable": true, "transition_levels": [{"charges": "0/-1", "above_valence_band_eV": 0.19, "below_conduction_band_eV": 0.57}, {"charges": "-1/-2", "above_valence_band_eV": 0.39, "below_conduction_band_eV": 0.37}], "formation_energy_with_fermi_level_at_valence_band_top_eV": {"0": 1.73, "-1": 1.92, "-2": 2.32}, "formation_energy_with_fermi_level_in_mid_gap_eV": 1.54, "growth_for_these_energies": {"favours_the_defect": "most", "chemical_potentials_from_elements_at_0_K_eV": {"Cd": 0.0, "Ge": 0.0}, "in_equilibrium_with": ["elemental Cd", "elemental Ge"]}, "unpaired_electrons": {"0": 0, "-1": 1, "-2": 0}}, "measured": ["Measured on Ge (Fd-3m): defect level above the valence band 0.06 eV (for Cd, acceptor, first ionization level (E1)).", "Measured on Ge (Fd-3m): defect level above the valence band 0.06 eV (for Cd, 300 K, acceptor).", "Measured on Ge (Fd-3m): defect level above the valence band 0.06 eV (for Cd, double acceptor, first ionization).", "Measured on Ge (Fd-3m): defect level above the valence band 0.05 eV (for Cd, double acceptor, first level).", "Measured on Ge (Fd-3m): defect level above the valence band 0.16 eV (for Cd, acceptor).", "Measured on Ge (Fd-3m): defect level above the valence band 0.06 eV (for Cd, double acceptor, first ionisation level).", "Measured on Ge (Fd-3m): defect level above the valence band 0.16 eV (for Cd, double acceptor, second level).", "Measured on Ge (Fd-3m): defect level above the valence band 0.05496 eV (for Cd, neutral double acceptor, optical absorption and/or photoconductivity)."], "ground_state": {"method": "r²SCAN", "program": "our DFT code", "energy_above_hull_meV_per_atom": 0, "magnetic_order": "none"}, "notes_on_the_results": {"notes": ["Aligned by the mean electrostatic potential, HSE06's valence-band top lies 0.12 eV below r²SCAN's, and its conduction-band bottom 0.24 eV above r²SCAN's, whose gap is 0.41 eV with the supercell's settings. Unless it is said below, a deep level stays put while those edges move, so its depth changes by that edge's shift.", "With r²SCAN, VASP also relaxed the states that are stable or nearly so in a larger supercell, of 128 atoms whose images lie 16.0 Å apart, and corrected them likewise. That changed their energies by +0.11 eV at 0, +0.02 eV at −1 and −0.11 eV at −2. The results include those changes, while the structures, the relaxation that follows a capture and any other state's energy are the first cell's. Counting from the valence-band top, the first cell alone gave (0/−1) at 0.28 eV; (−1/−2) at 0.52 eV. A still larger cell might move (−1/−2) by up to as much again, either way.", "At a charge of 0 and −1 the hole has a wide orbital made of the band's own states, so that hole's energy is counted from the valence-band top, and moves with it from r²SCAN to HSE06.", "At a charge of −2, it has 4 Ge at 2.49 Å, where Ge had 4 Ge at 2.46 Å. At a charge of −1, with one unpaired electron and 47% of the atoms' spin on three Ge and one Cd, it has 4 Ge at 2.49 to 2.54 Å, where Ge had 4 Ge at 2.46 Å. At a charge of 0, it has 4 Ge at 2.49 to 2.58 Å, where Ge had 4 Ge at 2.46 Å.", "These energies put the crystal 1 meV per atom above its competing phases of other formulas, which is within the functional's error, so it is taken as level with them, which narrows the chemical potentials' range or fixes them.", "The following capture's numbers are only for information, and aren't settled, since a carrier has a wide orbital, which so small a cell confines. At a charge of −2 the defect can capture a hole from the valence-band top, which frees 0.39 eV. The atoms then move, by 1.4 amu^½ Å in mass-weighted distance, and give 0.08 eV to phonons, so the emission peaks at 0.32 eV. By the forces that set off that motion, the phonons' mean energy is 28 meV, and so the Huang–Rhys factor is 2.8. That makes the band 0.11 eV wide at half its height in the cold, and 0.16 eV at 300 K. The two states' parabolas cross 0.32 eV up, which is the classical barrier to capture without light. Any error in HSE06's gap passes into these energies.", "No run was made at a positive charge, since the search stops where PBEsol shows no level of the defect's own for more holes, so such a state isn't ruled out.", "The charge −1 is stable by only 0.10 eV, which is within this method's error, so it may not be stable at all. Only the nearest neighbours are listed, so longer bonds may be left out.", "The functionals r²SCAN, HSE06 and DD-RSH-CAM agree that this defect can turn negative (an acceptor level), and that it is stable at a charge of 0, −1 and −2. A level counts here however deep it is, and needn't dope the crystal. Further charges may be stable in each. No level has a value in two of them. These results aren't independent: each hybrid starts from r²SCAN's structures and spins and tries no other charge, and r²SCAN takes HSE06's band edges.", "Across a series of dopants on Ge's site in this crystal, r²SCAN, HSE06 and DD-RSH-CAM mostly agree on the trend of the levels that all three give as values. Among 17 dopants, 51 pairs of those levels have the same charges and lie at least 5% of the gap apart in some functional, and all three put 48 of these pairs in the same order. That leaves out any level that one of them doesn't settle, on which they may agree less. On whether a dopant can turn positive, negative, both or neither anywhere in the gap, they agree for 21 of the 24 whose stable charges all three give.", "The remaining notes are on the crystal's structure and ground state.", "In r²SCAN, a gap as narrow as this crystal's is often half the real one, or less."]}, "run_times": {"this_property": ["Our DFT code, r²SCAN single point (2 atoms, 6×6×6 k-mesh): 4 s on 4 vCPUs (Intel Xeon).", "Our DFT code, HSE06 single point with band energies (2 atoms, 7×7×7 k-mesh, bands at 3 k-points): 10 s on 16 vCPUs (AMD EPYC).", "Our DFT code, r²SCAN single point with band energies (2 atoms, 7×7×7 k-mesh, bands at 4 k-points): 5 s on 4 vCPUs (Intel Xeon).", "Our DFT code, r²SCAN DFPT Γ-point phonons, permittivity and Born charges with their ground state (2 atoms, 9×9×9 k-mesh, further k-points of its own for the field's response): 20 s on 4 vCPUs (Intel Xeon).", "pydefect, finite-size charge corrections, 11 runs: 2 to 3 s each on 4 vCPUs, summing to 23 s.", "Its runs, timed or not, include those on the perfect crystal, and any on an element, but not those behind its hull of competing phases."]}}